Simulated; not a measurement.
{"formula": "RbLiTcCl6", "space_group": "P-31c", "property": "electric field gradients and quadrupole couplings", "method": {"name": "r²SCAN+rVV10", "program": "dft", "known_error": "In our tests on 74 crystals, none a known magnet or with a U, 83 quadrupole couplings lay typically 10% from the measured ones, but small ones can be far off, and in four salts with nearly degenerate d orbitals Fe's Mössbauer splittings were mostly 1.6 to 3 times too large."}, "notes": ["The gradients are for atoms at rest. Vzz is the tensor's principal value of largest size. A coupling is the size of eQVzz/h, for the isotope's tabulated quadrupole moment Q (Stone, IAEA, INDC(NDS)-0833, 2021).", "The gradients are those of the magnetic state, whose order, uneven filling of the orbitals or slight distortion can give a site a gradient or an asymmetry that the structure's symmetry forbids. Where it makes a site's atoms differ, the largest is given. An NQR line leaves out the hyperfine field of that order, which would split it.", "The remaining notes are on the crystal's structure and ground state.", "Without a U, the gap in r²SCAN+rVV10 of a compound with moments on an open d shell can be several times too narrow.", "r²SCAN+rVV10 can choose the wrong magnetic order, or give one to a crystal that really has none."], "structure": {"cell": {"a": 6.338, "c": 14.512}, "sites": [["Rb", "2b", 0, 0, 0], ["Li", "2c", "1/3", "2/3", 0.25], ["Tc", "2d", "2/3", "1/3", 0.25], ["Cl", "12i", 0.0195, 0.3733, 0.6558]], "relaxed_in": "r²SCAN+rVV10", "starting_structure": "a calculated one from the Alexandria database"}, "values": {"sites": {"Rb": {"Vzz_1e21_V_per_m2": -3.74, "asymmetry": 0.0, "isotope": "87Rb", "quadrupole_coupling_size_MHz": 12.1, "highest_NQR_line_MHz": 6.04}, "Li": {"Vzz_1e21_V_per_m2": 0.011, "asymmetry": 0.03, "isotope": "7Li", "quadrupole_coupling_size_MHz": 0.01, "highest_NQR_line_MHz": 0.005}, "Tc": {"Vzz_1e21_V_per_m2": 0.01, "asymmetry": 0.51, "isotope": "99Tc", "quadrupole_coupling_size_MHz": 0.032, "highest_NQR_line_MHz": 0.005}, "Cl": {"Vzz_1e21_V_per_m2": 15.0, "asymmetry": 0.14, "Vzz_axis": "towards a neighbouring Tc", "isotope": "35Cl", "quadrupole_coupling_size_MHz": 29.6, "highest_NQR_line_MHz": 14.9}}}, "ground_state": {"method": "r²SCAN+rVV10", "program": "dft", "energy_above_hull_meV_per_atom": 57, "magnetic_order": "antiferromagnetic"}, "notes_on_the_results": {"notes": ["Among the atoms of Cl, Vzz lies along 6 different directions.", "By Löwdin's projections, Cl's p orbital along the axis of Vzz holds 1.66 electrons, and the two across it 1.92 each on average. These counts move charge from anions to cations, so they compare only between sites with like neighbours, and to about 0.03 electron. In our tests such counts followed large changes of a gradient, but not always those of about 10%."]}, "run_times": {"this_property": ["r²SCAN+rVV10 single point with electric field gradients (36 atoms, 54 k-points, spin-polarised): 51 s on 16 vCPUs (AMD EPYC).", "r²SCAN+rVV10 single point (36 atoms, 54 k-points, spin-polarised): 99 s on 16 vCPUs (Intel Xeon).", "Together these used 40 vCPU-minutes."]}}